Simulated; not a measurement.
{"formula": "BaZrO3", "space_group": "Pm-3m", "property": "point defect", "of": {"defect": "interstitial Zr"}, "method": {"name": "r²SCAN supercell at one k-point, searched from several starting structures in PBEsol, relaxed in VASP, given its energies by single points in our DFT code, corrected for its size, and set against HSE06's band edges", "program": "VASP 6.6.1 for the supercells' structures, with our DFT code for their energies, our DFT code for the band edges and the permittivity, our DFT code for the search for higher spins, and pydefect 0.10.1 for the correction", "known_error": "This sort of defect wasn't checked systematically, but donors' levels deeper than 0.1 eV were 0.4 eV from measured ones on average, and anion vacancies' 0.6 eV; formation energies were 0.5 eV off for Schottky and Frenkel pairs, nearly all in halides, and a like calculation of neutral oxygen vacancies was 0.8 eV off. All those tests but the oxygen vacancies' had VASP's energies for the supercells, and not our DFT code's. For those energies the cells weren't relaxed again in our DFT code, which would usually change the energies only slightly. A capture's relaxation and emission peak are more sensitive to that."}, "notes": ["The remaining notes are on the crystal's structure and ground state.", "The gap in r²SCAN is typically 20 to 30% too narrow, by our tests."], "caution": "Some of these results are doubtful; see the notes after them.", "values": {"host_band_gap_eV": 4.69, "stable_charges": null, "transition_levels": [{"charges": "+4/+3", "above_valence_band_eV": 3.84, "below_conduction_band_eV": 0.85}, {"charges": "+3/+2", "above_valence_band_eV": 3.96, "below_conduction_band_eV": 0.73}, {"charges": "+2/0", "above_valence_band_eV": 4.0, "below_conduction_band_eV": 0.69}, {"charges": "0/-1", "above_valence_band_eV": 4.28, "below_conduction_band_eV": 0.41}, {"charges": "-1/-2", "above_valence_band_eV": 4.47, "below_conduction_band_eV": 0.22}], "formation_energy_with_fermi_level_at_valence_band_top_eV": {"+4": -9.13, "+3": -5.29, "+2": -1.32, "+1": null, "0": 6.68, "-1": 10.95, "-2": 15.43}, "formation_energy_with_fermi_level_in_mid_gap_eV": 0.25, "growth_for_these_energies": {"favours_the_defect": "most", "chemical_potentials_from_elements_at_0_K_eV": {"Zr": -0.03}, "in_equilibrium_with": ["elemental Ba", "solid Zr₃O from the Materials Project"]}, "opposite_growth": {"chemical_potentials_from_elements_at_0_K_eV": {"Zr": -10.06}, "in_equilibrium_with": ["O₂ gas at 1000 K and 1 bar", "solid Ba₄Zr₃O₁₀ from Alexandria"], "adds_to_formation_energy_eV": 10.03}, "unpaired_electrons": {"+4": 0, "+3": 1, "+2": null, "0": 2, "-1": 3, "-2": 0}, "capture_of_a_carrier": {"charge_before": 3, "captures": "hole", "zero_phonon_line_eV": 3.84, "relaxation_energy_eV": 1.06, "mean_phonon_energy_meV": 63, "huang_rhys_factor": 16.7, "classical_barrier_to_nonradiative_capture_eV": 1.84, "emission_peak_if_radiative_eV": 2.79, "emission_width_at_300_K_eV": 0.66}}, "structure": {"cell": {"a": 4.205}, "sites": [["Ba", "1a", 0, 0, 0], ["Zr", "1b", 0.5, 0.5, 0.5], ["O", "3c", 0, 0.5, 0.5]], "relaxed_in": "r²SCAN", "starting_structure": "a measured one from the Crystallography Open Database"}, "ground_state": {"method": "r²SCAN", "program": "our DFT code", "energy_above_hull_meV_per_atom": 0, "magnetic_order": "none"}, "notes_on_the_results": {"notes": ["Charges from +4 to −2 were calculated, in a supercell of 60 atoms whose images lie 10.3 Å apart. There, at one mean-value k-point, away from Γ, VASP relaxed 19 defect structures with PBEsol, and then, with r²SCAN, the best at each charge that the defect held. A relaxation stops, often at its first step in the second functional, once it is predicted to gain under 4 meV more in the first or 8 meV in the second, and that gain is counted. One that runs out of steps may have up to 50 meV left. The size correction (after Kumagai and Oba) uses a static permittivity of 54.", "Aligned by the mean electrostatic potential, HSE06's valence-band top lies 0.72 eV below r²SCAN's, and its conduction-band bottom 0.28 eV above r²SCAN's, whose gap is 3.68 eV with the supercell's settings. Unless it is said below, a deep level stays put while those edges move, so its depth changes by that edge's shift.", "The formation energies and levels are from single points in our DFT code with r²SCAN, at the same k-point, on the structures that VASP relaxed: the perfect cell's and the defect's at charges of +4, +3, +2, +1, 0, −1 and −2. The elements' energies are our DFT code's too, as the chemical potentials are. The structures, the spins, the orbitals that decide which states count and the relaxation that follows a capture are VASP's. So are r²SCAN's own gap and band edges above, and the energy by which the perfect crystal traps a carrier, which therefore compares only roughly with the energies here.", "The level (+2/0) takes more than one electron at once, but a charge between may be stable, so a negative U isn't shown.", "At a charge of +4, it has 5 O at 1.93 to 2.24 Å, and one Ba atom has moved 1.0 Å away from it. At a charge of +3, with one unpaired electron and 58% of the atoms' spin on one Zr, it has 6 O at 2.00 to 2.35 Å, and one Ba atom has moved 1.0 Å away from it. At a charge of +2, with two unpaired electrons and 62% of the atoms' spin on one Zr, it has 4 O at 2.08 to 2.11 Å, and 2 Ba atoms have moved 0.7 Å away from it. At a charge of 0, with two unpaired electrons and 65% of the atoms' spin on one Zr, it has 4 O at 2.20 to 2.28 Å, and 2 Ba atoms have moved 0.7 Å away from it. At a charge of −1, with three unpaired electrons and 59% of the atoms' spin on one Zr, it has 4 O at 2.29 Å and 2 Ba at 2.78 Å.", "From its element at 0 K, whatever else that would form, it costs 0.03 eV less.", "Where a closed shell's last filled and first empty orbitals lay close in energy and were at least partly localised, our DFT code relaxed it in r²SCAN both without spin and as a triplet. For the charge of +2, where they lay 0.24 eV apart, the triplet was then relaxed in VASP too, and there it lies 0.08 eV lower than the closed shell, and so takes its place. So the spin at +2 is unsure in r²SCAN. No state with opposed spins and no net moment was sought.", "At a charge of +3 the defect can capture a hole from the valence-band top, which frees 3.84 eV. The atoms then move, by 2.4 amu^½ Å in mass-weighted distance, and give 1.06 eV to phonons, so the emission peaks at 2.79 eV. Of that relaxation, 0.38 eV is the correction for the cell's size, mostly for the ions' polarisation beyond it. The motion and its forces are only those within the cell. By the forces that set off that motion, the phonons' mean energy is 63 meV, and so the Huang–Rhys factor is 17. That makes the band 0.61 eV wide at half its height in the cold, and 0.66 eV at 300 K. The two states' parabolas cross 1.8 eV up, which is the classical barrier to capture without light. Any error in HSE06's gap passes into these energies. Stiff modes rule the phonons' mean energy, so the Huang–Rhys factor is a lower bound. The hole is taken from its band's edge, though by this method it first traps itself in this crystal, by 0.35 eV, which would lower the zero-phonon line by as much. In our tests in GaN, this method's emission peaks were 0.15 to 0.9 eV too low.", "Where Zr has a partly filled d or f shell, its levels are less sure, since r²SCAN misplaces such a shell. That near the conduction-band bottom, and at so high a charge, (−1/−2) may not lie in the gap at all, given the error of the correction for the cell's size.", "O₂ is taken as no richer than at 1000 K and 1 bar, and all else is at 0 K. With the Fermi level near enough to the valence-band top its energy is below zero, so it would form until it had pushed the Fermi level back.", "The size correction reaches 1.6 eV, so the energy at a charge of +4 is less sure. The level (−1/−2) lies inside r²SCAN's own conduction band, and would leave the gap if it moved with that edge to HSE06's. The charges +3 and −1 are stable by 0.10 eV at most, which is within this method's error, so they may not all be stable. Its structure at a charge of −2 isn't described here, and may differ by bonds that are broken or made. Each charge's spin was chosen in PBEsol, unless a triplet was run as above, and at a k-point that splits degenerate levels, so a higher one may be the true one. Only its likeliest places were calculated, so a lower one may have been missed. Only the nearest neighbours are listed, so longer bonds may be left out. HSE06 often makes so wide a gap too narrow, by a few tenths of an eV or, in the widest, by over 2 eV, so levels may lie further from one edge or both than is given, and one just inside the true gap may be missed. The edges' error also passes into the formation energies of charged states, and of those with a shallow or localised carrier.", "At some charges this defect may be lower with a carrier that traps itself beside it, since such a trap wasn't sought at every charge. So the values that this is likeliest to change aren't given, and the others are for the structures that were found."]}, "run_times": {"this_property": ["Our DFT code, r²SCAN single point, 9 runs: from 2 s (5 atoms, 128 k-points) to 46 s (61 atoms, 1 k-point, spin-polarised, charged cell) on 4 vCPUs, summing to 2.9 min.", "Our DFT code, HSE06 single point with band energies (5 atoms, 5×5×5 k-mesh, bands at 1 k-point): 8 s on 16 vCPUs (AMD EPYC).", "Our DFT code, r²SCAN single point with band energies (5 atoms, 256 k-points, bands at 4 k-points): 4 s on 4 vCPUs (AMD EPYC).", "Our DFT code, r²SCAN DFPT Γ-point phonons, permittivity and Born charges with their ground state (5 atoms, 128 k-points, 128-point k-mesh for the density and further k-points of its own for the field's response): 17 s on 4 vCPUs (AMD EPYC).", "pydefect, finite-size charge corrections, 25 runs: 2 to 3 s each on 4 vCPUs, summing to 54 s.", "Our DFT code, r²SCAN relaxation of a supercell's atoms, to compare its spins, 2 runs (61 atoms, 1 k-point): 2.0 min (3 steps) and 2.0 min (spin-polarised, 4 steps) on 4 vCPUs.", "Its runs, timed or not, include those on the perfect crystal, and any on an element, but not those behind its hull of competing phases."]}}